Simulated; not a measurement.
{"film": "Mo", "face": "Mo(110)", "precursor": "MoF6", "co_reactants": ["CH3OH"], "about": "A calculated cycle of thermal atomic layer deposition (ALD), in growth on one face of the film itself, so it says nothing of nucleation on another material. Its values are calculated, and use a measurement only where they say so. The precursor and the process may never have been tried, and volatility wasn't calculated. * marks an adsorbed species, (g) a gas and (s) a solid. Formulas show which atoms are joined, and no multiple bonds.", "caveat": "In rev-vdW-DF2's tests of this slab with Cl, CO and an adatom, a finer k-mesh than the energies' moved an energy of adsorption by up to 0.03 eV (1.5%), a wider cell (where the site was the same) by 0.02 eV (0.8%), and more held layers by 0.02 eV (0.9%), where the percentages are of those energies' mean size.", "series": ["Thermal ALD on Mo(110) with CH3OH, in which the metal's precursor changes", "Thermal ALD on Mo(110) from MoF6, in which the co-reactant changes", "Thermal ALD from MoF6 and CH3OH, in which the film or its face changes"], "conditions": "MoF6 at 10 Pa for 2 s, then CH3OH at 100 Pa for 10 s, each followed by 5 s in vacuum.", "method": {"slab": "The slab was cut from the crystal at rev-vdW-DF2's lattice (a = 3.149 Å), and is 6.7 Å thick, with its lowest 50% of atoms held.", "dft": "Plane-wave PAW DFT in our DFT code. Each adsorbed fragment and each step was calculated alone on a slab about 11 to 14 Å wide. Learned potentials proposed poses and paths, and rev-vdW-DF2 gave the structures and the adsorbates' harmonic vibrations. r²SCAN+rVV10, optB88-vdW and RPBE are single points on those. optB88-vdW is close kin to rev-vdW-DF2, so their agreement shows little. RPBE has no dispersion, and can leave a molecule unbound on those structures, which acts as a false barrier to its landing, so its kinetics means little for bulky precursors.", "network": "The steps were listed by rule: the loss of each ligand, the scissions of small fragments, chosen transfers of H and of ligands, and the ways to volatile products. A step outside that list may be faster. A metal complex or silane that any of our cycles doses is taken only in the pose in which it lands, even where a step makes it on the face. Some have a form that is lower by 0.2 to about 2 eV, so such a step can be far too slow. No step here joins C* to C2*, which can matter. ", "rates": "Harmonic transition-state theory, on the adsorbates' own modes less a saddle's lowest, with those under 50 cm⁻¹ raised to that, and ideal gases with their full entropy. There's no tunnelling, and equivalent paths count once. Diffusion and a molecule's landing in its adsorbed state are assumed to have no barrier. An atom joins or leaves a solid, with no barrier, as a bare adatom. On a flat face a lone one usually lies well above the solid, so the last ligand may leave more easily at a real step or island. A metal atom can also do so with one of the face's O, as at a kink, and in a further run with one halogen. Either can give etching, which may or may not be real. Where DFT's layers of a compound film's own elements, or of Al or Zn, gather into islands, atoms also pass straight between those and the solids, which can speed etching as well as growth, though a step's values are a lone adatom's. Other atoms first have to leave theirs.", "simulation": "Our own mean-field rate equations, with 15 sites a nm² and nothing fitted to measurements, ran from the clean face for up to 100 cycles. Residues can go on building up for thousands, so even a growth that isn't marked as still changing may later fall, or stop. By-products never return, one with a metal, Si or B but no C or H leaves no faster than its vapour pressure in that functional allows (where it isn't also a reactant, and the calculated solids and 100 Pa of O2 can make it up; RPBE's is often many powers of ten above the others', and can give false etching), and the face keeps its structure. In a cycle, residues stay on top and block the face, and a solid that their chemical potentials favour is only noted. The precursor was also run by itself, on the steps that all its cycles on this face share, and once more with its metal's carbides, nitrides, oxides and phosphides free to grow and one atomic layer of the film within reach. Any carbon of its own can also become graphite, with no barrier, in a third such run, and in no other. In those three its own O, and its N except on a nitride, are crowded as its other fragments are. No other solid has a surface of its own, so the model can miss the growth of an oxide that ends a real window. The cycles ended sooner only where they repeated exactly, or were very slow to integrate. Any others are marked as still changing if their deposit varied by over 5% plus 0.005 atoms a nm² in the last 30, unless they swing. A swing's mean can depend on the time steps. Bare foreign adatoms that are under 1e-20 a site name no solid, unless the face also holds islands of them, or bare carbon chains.", "crowding": "A fragment's binding weakens as in DFT's layers of it, or of one with the same two or more atoms other than H, and steeply beyond the densest, which a small cell can make too sharp for a large ligand. Any other, and NH3, is raised by the layer's spreading pressure times its van der Waals footprint, and if it's volatile by at most its binding. Any attraction in DFT's layers is left out, unless single atoms gather into islands. A gas with a calculated vapour pressure counts as volatile above 1e-4 Pa, a sharp switch that can itself start or stop the growth. Only this cycle's own layers lend their curves, so another cycle on this face may crowd the same fragment differently. A molecule that may lie on top of the layer takes almost no room, so one that evaporates slowly can pile up past a layer. A metal complex's saddle is raised as its reactants are, and any other by the mean of its two sides. There are no hydrogen bonds between unlike species, so NH3 and H2O are hindered too much. In 5678 of our rev-vdW-DF2 calculations of a fragment or a saddle in a layer of another, made after this rule was chosen, the mean rise was 0.52 eV, and 0.80 eV by this rule, whose mean error was 0.50 eV (77% of the rises' mean size). 40% of those layers were of O, CO, Cl or F, and 75% on pure metals. A full layer can jam, since a step's products need their whole size in it, which can give a false lack of growth. Growth can be very sensitive to those sizes: making one residue 7% smaller cut one cycle's a hundredfold, and giving fragments that differ only in H their own sizes, in place of one, moved some onsets by over 200 K, in several functionals alike. The model also assumes that H crowds only H, that bare metal atoms crowd only each other, that a co-reactant's own O, N, halogen, Si, B, Al or Zn species crowd only each other (but for O beside a halide or oxide precursor), and that all the rest crowd each other. In DFT's layers those groups do crowd each other. The assumption stands in for a real layer's defects and for reactions on top of it, so the groups' amounts can add up to more than a real face holds. One further run has a single group."}, "checks_against_measurements": ["This model missed our pass mark against published processes (70% of each outcome right, and temperatures within 50 K, better than guessing their median and 75% in order). So did an earlier version, whose cases guided its changes. It ran at its own doses, on flat faces, and is fitted to no case, but wasn't built blind to any. Growth counted, self-limited or not, at any temperature that the paper tried, unless one foreign solid stayed favoured. The figures are rev-vdW-DF2's. Its new cases are too few for a pass. Of 6 processes that grew the metal, it grew it in 3, but all of those are just old cases with one more dose. In 6 that grew an oxide or a nitride, it grew no metal, but nothing else either. For 7 precursors, its temperatures of decomposition were a mean 219 K from the published ones (42% of the absolute temperature; +162 K with its sign), or 120 K (23%; +40 K) if their carbon can become graphite, against 85 K for guessing their median. Many of the published ones are only upper bounds, and one is disputed. On the old cases, which are no test of the changes, it grew the metal in 19 of the 24 that did (RPBE in 4, and rev-vdW-DF2 in 2 if every adsorbate crowds every other), and wrongly in 3 of the 11 that didn't. It was off by 78 K (16%; +58 K) in 18 lowest reported temperatures of growth, against 47 K for guessing, and by 267 K (50%; +255 K) in 8 of decomposition, or 126 K (24%; +37 K) with graphite, against 86 K. Temperatures outside 50 to 650 °C count as those ends, and without graphite 9 of the 15 precursors didn't decompose below 650 °C. Most of the processes that grew the metal burn the ligands of Ru, Rh or Ir, and none confirms the model's growth from a chloride, or of a silicide or an aluminide.", "Against the tabulated enthalpies of 26 whole reactions of 12 precursors (halides, carbonyls and RuO₄), for each molecule of precursor, the mean absolute error was 1.57 eV (47% of the mean size) in rev-vdW-DF2, 1.59 (47%) in r²SCAN+rVV10, 1.94 (57%) in optB88-vdW and 1.76 (52%) in RPBE. Every one was too far uphill in every method, so the methods' spread doesn't show this error. VASP repeated three of them in all but RPBE, and was a further 0.05 to 0.36 eV uphill (2% to 13% of the error). In rev-vdW-DF2, 93 differences between them of over 0.3 eV (5.1 on average) were 15% off, and 95% had the right sign. So rev-vdW-DF2 missed our pass mark (0.5 eV and 15%). For 3 that burn two precursors' ligands, the mean absolute error was 5.53 eV (8.9% of the mean size) in rev-vdW-DF2, 4.46 (7.1%) in r²SCAN+rVV10, 5.67 (9.1%) in optB88-vdW and 4.88 (7.8%) in RPBE. So rev-vdW-DF2 missed our pass mark (the same).", "Against 15 barriers of small molecules on Ru, Rh, Ir and NiAl, derived from measurements (three are those of functionals that match molecular beams, one of them RPBE), the mean absolute error was 0.41 eV (46% of the mean size) in rev-vdW-DF2, 0.50 (55%) in r²SCAN+rVV10, 0.35 (39%) in optB88-vdW and 0.16 (18%) in RPBE. On average rev-vdW-DF2 put the 7 from the gas 0.56 eV (77%) too low, the 5 splittings on the surface 0.29 eV (31%) too low and the 3 recombinations 0.28 eV (22%) too high. In rev-vdW-DF2, 29 differences between them of over 0.2 eV (0.87 on average) were 58% off, and 86% had the right sign. So rev-vdW-DF2 missed our pass mark (0.2 eV and 25%, with differences under 50% off and 85% right in sign). RPBE met it. Trends between faces are barely tested. No measured case had a halogen, a precursor or a large ligand, or was on Mo or a silicide.", "Against 9 binding energies of H, O and small molecules on Ru, Rh and Ir, derived from measurements, the mean absolute error was 0.33 eV (29% of the mean size) in rev-vdW-DF2, 0.49 (43%) in r²SCAN+rVV10, 0.33 (29%) in optB88-vdW and 0.29 (25%) in RPBE. In rev-vdW-DF2, all of them were too strong. RPBE's error is mostly that of NH₃ and two alkanes, which it binds too weakly or not at all. In rev-vdW-DF2, 7 differences between them of over 0.2 eV (0.61 on average) were 25% off, and 100% had the right sign. So rev-vdW-DF2 missed our pass mark (0.2 eV and 25%, with differences under 50% off and 85% right in sign). Trends between faces are barely tested. No measured case had a halogen, a precursor or a large ligand, or was on Mo or a compound."], "this_network": {"fragments": 51, "steps": {"with a saddle": 79, "with an estimated top": 2, "dropped, since a fragment of theirs falls apart by itself": 1, "left out for want of a value": 1}, "layers": 11, "left_out": ["MoF6* + H* → MoF5* + HF*"]}, "how_steps_are_given": "Each functional's list is the reaction energy and the barrier (electronic, in eV), and log10 of the rate constant per second at 200, 300 and 400 °C. All are for the bare face, and count from reactants that lie apart, so crowding changes them. A rate is the constant times each reactant's coverage, and a landing's is for one site at its dose's pressure. The bonds and the prefactor are rev-vdW-DF2's, and the prefactor goes with the electronic barrier at 300 °C. The lists of fastest steps rank only scissions, chosen transfers and desorption, and not additions or most other reverse steps, which may be faster.", "cycle": {"simulation": "rev-vdW-DF2's at 550 °C", "outcome": "self-limited growth, with solid C favoured", "its last cycle's balance for each Mo atom, to two figures, without traces but with side reactions, which an endless supply of gas can make huge": "2.9 MoF6(g) + 910 CH3OH(g) → Mo(s) + 1.8 MoF5(g) + 32 HCHO(g) + 880 CO(g) + 1800 H2(g) + 8 HF(g)", "route": "One closed route along that cycle's net flows, for one unit of Mo. Others run beside it, so its net reaction needn't be the balance.", "net": {"reaction": "MoF6(g) + 3/2 CH3OH(g) → Mo(s) + 3/2 CO(g) + 6 HF(g)", "electronic energy, and free energy at 200, 300 and 400 °C with each gas at 1 bar, in eV": {"rev-vdW-DF2": [3.8, 0.16, -0.53, -1.23], "r²SCAN+rVV10": [4.23, 0.59, -0.11, -0.8], "optB88-vdW": [4.1, 0.46, -0.24, -0.93], "RPBE": [3.28, -0.36, -1.05, -1.75]}, "agreement": "The functionals agree on the sign at 300 °C, where they differ by up to 0.94 eV, or 195% of its mean size.", "by_other_methods": {"about": "Enthalpy at 298 K, partly from measurement. The gases and the solid's free atoms are in each method, in Gaussians, with rev-vdW-DF2's vibrations. The atoms condense by their elements' measured enthalpies of sublimation (CRC Handbook, 2000), and a compound forms from its elements in rev-vdW-DF2. It has no spin–orbit coupling, whose lowering of a heavy atom would put deposition further downhill. No rate or simulation uses it. Against the tabulated enthalpies of 12 reductions of gaseous halides and oxides by H₂, the mean absolute error was 0.46 eV (20% of the mean size) in ωB97M-V, 0.55 (23%) in ωB97M(2) and 0.35 (15%) in CCSD(T). So ωB97M-V missed our pass mark (0.5 eV and 15%). On the 26 reactions by which the slabs' methods were checked, the mean absolute error was 0.72 eV (21% of the mean size) in ωB97M-V, 0.85 (25%) in ωB97M(2) and 0.32 (9.4%) in CCSD(T). On the 3 that burn ligands, the mean absolute error was 1.68 eV (2.7% of the mean size) in ωB97M-V, 1.68 (2.7%) in ωB97M(2) and 0.32 (2.1%) in CCSD(T) (on the 1 that gave a value). No scored case had Rh or Ir.", "enthalpy_at_25_°C_eV": {"CCSD(T)": 0.35, "ωB97M-V": 0.94, "ωB97M(2)": 1.25}}}, "doses": [{"dose": "MoF6", "sum": "MoF6(g) → Mo(s) + 6 F*", "steps": [{"step": "MoF6(g) → MoF6*", "rev-vdW-DF2": [-2.59, 0.0, 3.7, 3.7, 3.7], "r²SCAN+rVV10": [-3.37, 0.0, 3.7, 3.7, 3.7], "optB88-vdW": [-2.81, 0.0, 3.7, 3.7, 3.7], "RPBE": [-1.46, 0.0, 3.7, 3.7, 3.7]}, {"step": "MoF6* → MoF5* + F*", "rev-vdW-DF2": [-1.88, 6.2, 7.4, 8.3], "r²SCAN+rVV10": [-1.93, 0.56, 7.2, 8.2, 9.0], "optB88-vdW": [-1.82, 0.61, 6.7, 7.8, 8.6], "RPBE": [-1.62, 0.3, 10.0, 10.5, 10.9], "bonds_at_the_saddle": "Mo–F 3.35 Å", "log10_prefactor": 13.1}, {"step": "MoF5* → MoF4* + F*, with no saddle by assumption", "note": "Many starts of MoF5* fell apart as they relaxed on the learned potential PET-MAD, so the simulation lets it split and rejoin with no saddle, beside any path that has one. DFT didn't test that.", "reaction_energy_eV": {"rev-vdW-DF2": -0.63, "r²SCAN+rVV10": -0.6, "optB88-vdW": -0.64, "RPBE": -0.44}}, {"step": "MoF4* → MoF3* + F*", "rev-vdW-DF2": [-0.1, 0.51, 7.5, 8.5, 9.1], "r²SCAN+rVV10": [-0.07, 0.53, 7.3, 8.3, 9.0], "optB88-vdW": [-0.1, 0.49, 7.7, 8.6, 9.3], "RPBE": [-0.23, 0.56, 7.0, 8.0, 8.7], "bonds_at_the_saddle": "Mo–F 2.97 Å", "log10_prefactor": 12.9}, {"step": "MoF3* → MoF2* + F*", "rev-vdW-DF2": [-0.44, 0.35, 9.0, 9.7, 10.1], "r²SCAN+rVV10": [-0.51, 0.34, 9.2, 9.8, 10.2], "optB88-vdW": [-0.47, 0.33, 9.2, 9.8, 10.3], "RPBE": [-0.25, 0.53, 7.1, 8.1, 8.8], "bonds_at_the_saddle": "Mo–F 2.26 Å", "log10_prefactor": 12.8}, {"step": "MoF2* → MoF* + F*", "rev-vdW-DF2": [0.3, 0.93, 4.0, 5.7, 6.9], "r²SCAN+rVV10": [0.25, 0.94, 3.9, 5.6, 6.8], "optB88-vdW": [0.3, 0.93, 4.0, 5.7, 7.0], "RPBE": [0.15, 0.79, 5.5, 6.9, 8.0], "bonds_at_the_saddle": "Mo–F 2.29 Å", "log10_prefactor": 13.9}, {"step": "MoF* → Mo* + F*", "rev-vdW-DF2": [0.16, 0.58, 6.5, 7.6, 8.3], "r²SCAN+rVV10": [0.12, 0.62, 6.1, 7.2, 8.0], "optB88-vdW": [0.13, 0.55, 6.8, 7.8, 8.5], "RPBE": [0.41, 0.72, 5.0, 6.3, 7.3], "bonds_at_the_saddle": "Mo–F 2.80 Å", "log10_prefactor": 12.7}, {"step": "Mo* → Mo(s)", "reaction_energy_eV": {"rev-vdW-DF2": -1.12, "r²SCAN+rVV10": -1.18, "optB88-vdW": -1.03, "RPBE": -0.99}}]}, {"dose": "CH3OH", "sum": "3/2 CH3OH(g) + 6 F* → 3/2 CO(g) + 6 HF(g)", "steps": [{"step": "CH3OH(g) → CH3OH*", "times": "3/2", "rev-vdW-DF2": [-0.84, 0.0, 5.2, 5.1, 5.1], "r²SCAN+rVV10": [-0.96, 0.0, 5.2, 5.1, 5.1], "optB88-vdW": [-0.87, 0.0, 5.2, 5.1, 5.1], "RPBE": [-0.27, 0.0, 4.4, 4.1, 4.0]}, {"step": "CH3OH* → CH3O* + H*", "times": "3/2", "rev-vdW-DF2": [-1.57, 0.25, 11.6, 11.7, 11.9], "r²SCAN+rVV10": [-1.69, 0.25, 11.5, 11.7, 11.8], "optB88-vdW": [-1.58, 0.28, 11.2, 11.4, 11.6], "RPBE": [-1.29, 0.41, 9.8, 10.3, 10.6], "bonds_at_the_saddle": "O–H 1.18 Å", "log10_prefactor": 13.9}, {"step": "CH3O* → HCHO* + H*", "times": "3/2", "rev-vdW-DF2": [-0.23, 0.88, 5.1, 6.4, 7.4], "r²SCAN+rVV10": [-0.32, 0.88, 5.0, 6.3, 7.3], "optB88-vdW": [-0.11, 0.96, 4.1, 5.7, 6.7], "RPBE": [-0.08, 0.97, 4.0, 5.6, 6.6], "bonds_at_the_saddle": "C–H 1.55 Å", "log10_prefactor": 14.1}, {"step": "HCHO* → HCO* + H*", "times": "3/2", "rev-vdW-DF2": [-0.46, 0.41, 9.9, 10.5, 10.9], "r²SCAN+rVV10": [-0.49, 0.43, 9.7, 10.3, 10.8], "optB88-vdW": [-0.44, 0.43, 9.6, 10.3, 10.7], "RPBE": [-0.42, 0.42, 9.8, 10.4, 10.8], "bonds_at_the_saddle": "C–H 1.62 Å", "log10_prefactor": 14.1}, {"step": "HCO* → CO* + H*", "times": "3/2", "rev-vdW-DF2": [-0.12, 0.67, 7.5, 8.6, 9.4], "r²SCAN+rVV10": [-0.16, 0.69, 7.3, 8.4, 9.2], "optB88-vdW": [-0.1, 0.7, 7.2, 8.3, 9.2], "RPBE": [-0.27, 0.53, 9.0, 9.8, 10.4], "bonds_at_the_saddle": "C–H 1.42 Å", "log10_prefactor": 14.5}, {"step": "CO* → CO(g)", "times": "3/2", "rev-vdW-DF2": [1.97, 1.97, -4.7, -1.1, 1.4], "r²SCAN+rVV10": [2.17, 2.17, -6.7, -2.8, -0.1], "optB88-vdW": [1.91, 1.91, -4.0, -0.5, 1.8], "RPBE": [1.45, 1.45, 0.9, 3.5, 5.3], "log10_prefactor": 16.2}, {"step": "F* + H* → HF*", "times": "6", "rev-vdW-DF2": [1.68, 1.78, -4.8, -1.6, 0.7], "r²SCAN+rVV10": [1.88, 1.99, -7.1, -3.4, -0.9], "optB88-vdW": [1.73, 1.84, -5.5, -2.2, 0.2], "RPBE": [1.46, 1.62, -3.2, -0.2, 1.9], "bonds_at_the_saddle": "F–H 1.16 Å", "log10_prefactor": 14.1}, {"step": "HF* → HF(g)", "times": "6", "rev-vdW-DF2": [0.32, 0.32, 10.9, 11.4, 11.7], "r²SCAN+rVV10": [0.41, 0.41, 9.9, 10.6, 11.0], "optB88-vdW": [0.32, 0.32, 10.8, 11.3, 11.6], "RPBE": [0.05, 0.05, 13.0, 13.1, 13.1], "log10_prefactor": 14.2}]}]}, "competing_reactions": {"fastest_steps_of_each_reactant_and_ligand": {"MoF6*": [{"step": "MoF6* → MoF5* + F*", "values": "as above"}, {"step": "MoF6* → MoF6(g)", "rev-vdW-DF2": [2.59, 2.59, -11.7, -7.1, -3.8], "r²SCAN+rVV10": [3.37, 3.37, -20.0, -13.9, -9.7], "optB88-vdW": [2.81, 2.81, -14.0, -8.9, -5.4], "RPBE": [1.46, 1.46, 0.3, 2.9, 4.6], "log10_prefactor": 15.7}], "CH3OH*": [{"step": "CH3OH* → CH3O* + H*", "values": "as above"}, {"step": "CH3OH* + F* → CH3O* + HF*", "rev-vdW-DF2": [0.11, 0.43, 8.9, 9.7, 10.2], "r²SCAN+rVV10": [0.18, 0.49, 8.3, 9.1, 9.7], "optB88-vdW": [0.15, 0.45, 8.7, 9.5, 10.0], "RPBE": [0.17, 0.52, 8.0, 8.9, 9.5], "bonds_at_the_saddle": "O–H 1.91 Å, H–F 0.96 Å", "log10_prefactor": 13.4}, {"step": "CH3OH* → CH3OH(g)", "rev-vdW-DF2": [0.84, 0.84, 7.7, 9.1, 10.0], "r²SCAN+rVV10": [0.96, 0.96, 6.4, 8.0, 9.1], "optB88-vdW": [0.87, 0.87, 7.4, 8.8, 9.8], "RPBE": [0.27, 0.27, 13.0, 13.1, 13.1], "log10_prefactor": 16.5}]}, "the_precursor_alone": {"about": "One dose and purge of the precursor on the clean face at 400 °C, in rev-vdW-DF2's simulation.", "gases_given_off_less_taken_up_per_nm2": {"MoF6(g)": -2.5, "MoF5(g)": 0.13, "MoF4(g)": 0.0062}, "left_on_each_nm2": {"F*": 14}, "one_of_its_routes": "MoF6(g) → Mo(s) + 6 F*", "steps": [{"step": "MoF6(g) → MoF6*", "values": "as above"}, {"step": "MoF6* → MoF5* + F*", "values": "as above"}, {"step": "MoF5* → MoF4* + F*, with no saddle by assumption", "values": "as above"}, {"step": "MoF4* → MoF3* + F*", "values": "as above"}, {"step": "MoF3* → MoF2* + F*", "values": "as above"}, {"step": "MoF2* → MoF* + F*", "values": "as above"}, {"step": "MoF* → Mo* + F*", "values": "as above"}, {"step": "Mo* → Mo(s)", "values": "as above"}]}, "by_thermodynamics": {"about": "Each reactant's most favourable overall reaction by itself or with the film, whatever its rate, among the calculated solids and this network's gases, by rev-vdW-DF2's free energy at 300 °C.", "MoF6": "none", "CH3OH": {"reaction": "5/2 Mo(s) + CH3OH(g) → Mo2C(s) + 1/2 MoO2(s) + 2 H2(g)", "electronic energy, and free energy at 200, 300 and 400 °C with each gas at 1 bar, in eV": {"rev-vdW-DF2": [-1.41, -2.13, -2.19, -2.26], "r²SCAN+rVV10": [-1.32, -2.03, -2.09, -2.16], "optB88-vdW": [-1.53, -2.25, -2.31, -2.38], "RPBE": [-0.63, -1.35, -1.41, -1.48]}, "agreement": "The functionals agree on the sign at 300 °C, where they differ by up to 0.90 eV, or 45% of its mean size."}}, "decomposition_in_the_gas": {"method": "Single points in Gaussian bases in our DFT code, on PBE0-D3(BJ) structures, for the single steps that a search with the learned potential OrbMol-v2 found likeliest. Saddles have transition-state theory's rates, and bonds that break without one a ceiling, from rejoining at every collision. The rates are for 10 Pa of the vapour in 100 Pa of N2, and are forward ones alone, so less is lost where the products rejoin. Surfaces, chains and routes of several steps aren't counted, and can be far faster. Against 5 measured rates of silanes' and aluminium alkyls' eliminations at high pressure, the rates were off by a mean factor of 18.1 in ωB97M-V, 19.8 in PBE0-D3(BJ) and 86.0 in r²SCAN-D4. As free-energy barriers, in ωB97M-V, 8 differences between them of over 0.2 eV (0.68 on average) were 29% off, and 100% had the right sign. So ωB97M-V missed our pass mark (tenfold, with differences under 50% off and 85% right in sign). No transition metal's rate was checked, nor the slowing at low pressure. These rates aren't in the simulation.", "MoF6": {"fastest_at_400_°C": "MoF6 → MoF5 + F", "log10 of a ceiling on the calculated channels' forward rate per second at 200, 300 and 400 °C": {"ωB97M-V": [-19.4, -12.8, -8.2], "PBE0-D3(BJ)": [-20.0, -13.2, -8.6], "r²SCAN-D4": [-26.0, -18.2, -12.8], "ωB97M(2)": [-21.4, -14.5, -9.6], "CCSD(T)": [-19.9, -13.2, -8.6]}}, "CH3OH": {"fastest_at_400_°C": "CH3OH → CH3 + OH", "log10 of a ceiling on the calculated channels' forward rate per second at 200, 300 and 400 °C": {"ωB97M-V": [-27.2, -20.1, -15.0], "PBE0-D3(BJ)": [-26.3, -19.3, -14.4], "r²SCAN-D4": [-24.5, -17.9, -13.2], "ωB97M(2)": [-27.5, -20.3, -15.2], "CCSD(T)": [-26.8, -19.7, -14.8]}}}}, "simulated_growth": {"about": "Simulated every 25 °C. Growth is the metal's atoms a nm² in the last cycle, and counts from 0.15. It's unlimited, as in chemical vapour deposition, if it's over 30 or if a dose of the precursor by itself still deposits over a quarter as much after 200 to 1,900 s of it, on the shared steps, which lack any traps or routes that this cycle's add. That deposit may then still be changing, by tenfold or more. What one reactant deposits otherwise is named at about that share, and etching is a net loss of the metal. Such rates assume an endless supply of gas. Self-limited growth needn't be saturated, since the cycle may clear the residues that stop a reactant by itself. A window is where growth is self-limited, the metal's share of the deposit is within 9 at.% of the film's, the precursor doesn't go on depositing with its residues, and no foreign solid is named. One is named only if it's favoured at the end of every dose (in unlimited growth, of the precursor's), among the elements and the incomplete set of compounds, nearly all binary, that were calculated. The face also has to hold over one atom a nm² of each of its foreign elements, even if only in whole ligands, so a solid may be favoured within a window too. Of several, the one that gains most for each of its atoms is named, though another may be more stable. All four functionals put every checked deposition from a halide, a carbonyl or RuO4 too far uphill, by about half of its enthalpy's mean size, so a lack of growth, or etching, may be false even where they agree.", "rev-vdW-DF2": {"outcomes": {"50 to 250 °C": "no growth of Mo", "275 to 300 °C": "no growth of Mo, with solid MoC favoured", "325 to 525 °C": "no growth of Mo, with solid C favoured", "550 °C": "self-limited growth, with solid C favoured", "575 to 650 °C": "self-limited growth, with solid MoC favoured"}, "°C": [100, 150, 200, 250, 300, 350, 400], "Mo in a cycle": [0, 0, 0, 0, 0.0066, 0.021, 0.024], "Mo from the precursor alone": [0, 0, 0, 0, 0, 0, 0], "still_changing_in_the_last_cycle": "500 to 650 °C", "at_400_°C_where_the_cycles_give_no_growth": {"left_on_each_nm2": {"C2*": 5.5, "O*": 2.0, "C*": 0.83, "F*": 0.39}, "most_limiting_step": "HCHO* → HCO* + H*, in the dose and purge of CH3OH. Its barrier on the bare face is 0.41 eV. Made ten times faster both ways, it raises the growth a few cycles later from 0.022 to 0.036, the most of 26 tried that pile up no residue. Over the last 20 of 200 more cycles the mean growth is 0.018 with that haste, and 0.00095 without."}}, "r²SCAN+rVV10": {"outcomes": {"50 to 400 °C": "no growth of Mo, with solid MoF3 favoured", "425 to 625 °C": "no growth of Mo", "650 °C": "self-limited growth, with solid MoC favoured"}, "°C": [100, 150, 200, 250, 300, 350, 400], "Mo in a cycle": [0, 0, 0, 0, 0, 0, 0], "Mo from the precursor alone": [0, 0, 0, 0, 0, 0, 0], "at_400_°C_where_the_cycles_give_no_growth": {"left_on_each_nm2": {"F*": 18}}}, "optB88-vdW": {"outcomes": {"50 to 275 °C": "no growth of Mo, with solid MoF3 favoured", "300 °C": "no growth of Mo", "325 to 525 °C": "no growth of Mo, with solid C favoured", "550 to 625 °C": "self-limited growth, with solid C favoured", "650 °C": "self-limited growth, with solid MoC favoured"}, "°C": [100, 150, 200, 250, 300, 350, 400], "Mo in a cycle": [0, 0, 0, 0, 0, 0, 0.0099], "Mo from the precursor alone": [0, 0, 0, 0, 0, 0, 0], "still_changing_in_the_last_cycle": "400 to 450 and 500 to 650 °C", "at_400_°C_where_the_cycles_give_no_growth": {"left_on_each_nm2": {"C2*": 6.0, "C*": 1.0, "F*": 0.95, "O*": 0.19}, "most_limiting_step": "None was confirmed. Making F* + H* → HF* ten times faster both ways raises the growth a few cycles later from 0.0076 to 0.025, the most of 27 tried that pile up no residue, but that gain fades. Over the last 20 of 200 more cycles the mean growth is about 0 with that haste, and about 0 without. No other step was followed so long."}}, "RPBE": {"outcomes": {"50 to 400 °C": "no growth of Mo, with solid MoF3 favoured", "425 °C": "no growth of Mo", "450 to 475 °C": "no growth of Mo, with solid C favoured", "500 to 650 °C": "etching, with solid Mo2C favoured"}, "°C": [100, 150, 200, 250, 300, 350, 400], "Mo in a cycle": [0, 0, 0, 0, 0, 0, 0], "Mo from the precursor alone": [0, 0, 0, 0, 0, 0, 0], "still_changing_in_the_last_cycle": "500 to 575 °C", "at_400_°C_where_the_cycles_give_no_growth": {"left_on_each_nm2": {"F*": 14}}}, "rev-vdW-DF2, if every adsorbate crowds every other": {"50 to 275 °C": "no growth of Mo", "300 to 550 °C": "no growth of Mo, with solid C favoured", "575 to 650 °C": "self-limited growth, with solid MoC favoured"}, "rev-vdW-DF2, if a metal atom can join or leave the film with one halogen, as at a kink": {"50 to 250 °C": "no growth of Mo", "275 to 300 °C": "no growth of Mo, with solid MoC favoured", "325 to 525 °C": "no growth of Mo, with solid C favoured", "550 °C": "self-limited growth, with solid C favoured", "575 to 650 °C": "self-limited growth, with solid MoC favoured"}}, "one_simulated_cycle": {"about": "Cycle 100 of rev-vdW-DF2's simulation at 550 °C, on each nm². Only the largest amounts are given.", "doses": [{"dose": "MoF6", "gases_given_off_less_taken_up": {"MoF6(g)": -0.48, "MoF5(g)": 0.3, "CO(g)": 0.13, "MoOF4(g)": 0.0069}, "left_after_its_purge": {"C2*": 5.9, "F*": 1.3, "C*": 1.2}}, {"dose": "CH3OH", "gases_given_off_less_taken_up": {"H2(g)": 300, "CH3OH(g)": -150, "CO(g)": 150, "HCHO(g)": 5.4, "HF(g)": 1.3}, "left_after_its_purge": {"C2*": 5.5, "C*": 2.0, "O*": 0.14}}], "atoms_still_piling_up_in_each_cycle": {"C": 0.0079}}, "simulated_window_up_to_400_°C": {"rev-vdW-DF2": "none", "r²SCAN+rVV10": "none", "optB88-vdW": "none", "RPBE": "none", "agreement": "No functional has one.", "rev-vdW-DF2, if every adsorbate crowds every other": "none", "rev-vdW-DF2, if the steps whose tops weren't found have no barrier": "none", "rev-vdW-DF2, if a metal atom can join or leave the film with one halogen, as at a kink": "none"}}